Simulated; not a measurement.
{"formula": "EuS", "space_group": "Pm-3m", "property": "plasma frequency and Fermi velocity", "method": {"name": "r²SCAN", "program": "The DFT code and BoltzTraP2 26.3.1", "known_error": "In our tests on 28 metals, its plasma frequencies missed the measured ones by 13% in the median and were mostly too high, most of all in the magnets Fe and FeSn, at 1.7 and 2.6 times the measured."}, "notes": ["BoltzTraP2 interpolated the bands from 13685 irreducible k-points. The sums over the Fermi surface are at 300 K, without spin–orbit coupling. The plasma frequency is Drude's, unscreened. All electrons are taken to have one mean free path λ, which isn't calculated. Correlations that make electrons heavier are left out.", "r²SCAN puts europium's filled 4f states too high, so the real crystal may be a semiconductor, with no Fermi surface.", "These are the figures of the magnetic order that is given, and can change much with that order.", "The remaining notes are on the crystal's structure and ground state.", "r²SCAN can make the volume of a compound of divalent Eu 5% too small.", "r²SCAN can choose the wrong magnetic order in a metal."], "caution": "Some of these results are doubtful; see the notes after them.", "structure": {"cell": {"a": 3.581}, "sites": [["Eu", "1a", 0, 0, 0], ["S", "1b", 0.5, 0.5, 0.5]], "relaxed_in": "r²SCAN", "starting_structure": "a calculated one from the Open Quantum Materials Database"}, "values": {"plasma_frequency_eV": 1.17, "rms_fermi_velocity_1e5_m_per_s": 2.28, "resistivity_times_mean_free_path_1e-16_ohm_m2": 92.4, "spin_polarisation_of_current_percent": 100}, "ground_state": {"method": "r²SCAN", "program": "dft", "energy_above_hull_meV_per_atom": 334, "magnetic_order": "ferromagnetic"}, "notes_on_the_results": {"notes": ["The mean plasma frequency is 1.17 eV for the majority spin and 0.00 eV for the minority spin, which add in squares. In these sums the two spins have 0.23 and 0.00 states per eV and atom. With one relaxation time, the current's spin polarisation is 100%, in favour of the majority spin.", "In this method it has few carriers, whose number rests on a slight overlap of the bands, so these figures are only rough.", "The remaining notes are on the crystal's structure and ground state.", "The crystal lies 334 meV per atom above another structure of this formula, a measured one (COD 8104348) in space group Fm-3m.", "r²SCAN puts europium's filled 4f states too high, which often closes a gap, and then makes its magnetic order unreliable. In that functional the crystal's electrons nearly fill whole bands, so the real one may well be a semiconductor."]}, "run_times": {"this_property": ["r²SCAN single point with band energies, 9 runs (2 atoms, 6,912 k-points, spin-polarised): from 14 s (bands at 385 k-points) to 69 s (bands at 320 k-points) on 4 vCPUs, summing to 4.8 min.", "r²SCAN single point with band energies, 18 runs (2 atoms, 6,912 k-points, spin-polarised): from 7 s (bands at 1,369 k-points) to 18 s (bands at 1,368 k-points) on 16 vCPUs, summing to 3.0 min.", "BoltzTraP2, band interpolation and Boltzmann transport, 5 runs (2 atoms, 11 bands): from 11 s (168 irreducible k-points) to 1.7 min (2,470 irreducible k-points) on 4 vCPUs (AMD EPYC), summing to 2.9 min.", "BoltzTraP2, band interpolation and Boltzmann transport, 2 runs (2 atoms, 11 bands): 8.7 min (6,552 irreducible k-points) and 37 min (13,685 irreducible k-points) on 32 vCPUs.", "Together these used 25 vCPU-hours."]}}